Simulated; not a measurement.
{"formula": "GdSb", "space_group": "Fm-3m", "property": "Mössbauer parameters", "of": {"nucleus": "155Gd"}, "method": {"name": "r²SCAN+rVV10", "program": "dft", "known_error": "In our tests its isomer shifts missed 17 measured ones by 0.02 mm/s on average, of a range of 0.7."}, "notes": ["The parameters are for atoms at rest. Velocities are for the γ ray of 86.5 keV. The coupling is eQVzz, for the ground level's tabulated quadrupole moment Q of +1270 mb (Stone, IAEA, INDC(NDS)-0833, 2021).", "The isomer shift is against a source in SmPd₃, from the density at the nucleus by a straight line that is fitted to the measured shifts of 17 sites. Thirteen of those sites are in closely related silicides, and none is in an oxide. In our tests on three metals, Vzz was 0.4 to 1.6 times the measured one.", "Spin–orbit coupling is left out, which can move the gradients at and beside Gd and Sb. In our tests it moved some heavy elements' by next to nothing, and Bi's in Bi₂Se₃ by over half.", "The gradients are those of the magnetic state, whose order, uneven filling of the orbitals or slight distortion can give a site a gradient or an asymmetry that the structure's symmetry forbids."], "caution": "The crystal's structure or ground state is in some doubt; see the notes after the results.", "values": {"sites": {"Gd": {"isomer_shift_mm_per_s": 0.56, "quadrupole_coupling_mm_per_s": -0.09, "Vzz_1e21_V_per_m2": -0.195, "asymmetry": 0, "Vzz_axis": "along ⟨111⟩"}}}, "structure": {"cell": {"a": 6.236}, "sites": [["Gd", "4a", 0, 0, 0], ["Sb", "4b", 0.5, 0.5, 0.5]], "relaxed_in": "r²SCAN+rVV10", "starting_structure": "a measured one from the Crystallography Open Database"}, "ground_state": {"method": "r²SCAN+rVV10", "program": "dft", "energy_above_hull_meV_per_atom": 0, "magnetic_order": "antiferromagnetic"}, "notes_on_the_results": {"notes": ["No hyperfine field is given, since in our tests at Eu and Gd its contact part was 3 to 8 times the whole measured field.", "The structure's symmetry would allow no gradient at Gd, but the magnetic order, or a distortion too slight to be shown, breaks that symmetry.", "The remaining notes are on the crystal's structure and ground state.", "r²SCAN+rVV10 can choose the wrong magnetic order in a metal."]}, "run_times": {"this_property": ["r²SCAN+rVV10 single point with electric field gradients, 2 runs (4 atoms, spin-polarised): 32 s (4,000 k-points) and 48 s (8,788 k-points) on 16 vCPUs (AMD EPYC)."]}}